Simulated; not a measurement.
{"formula": "YBO3", "space_group": "C2/c", "property": "effective masses", "method": {"name": "r²SCAN without spin–orbit coupling or phonons, as the bare bands' conductivity masses, averaged over each edge's carriers at 300 K", "program": "The DFT code and BoltzTraP2 26.3.1", "known_error": "We have no test on bands as narrow as its holes', whose masses depend strongly on the functional, and whose real carriers often hop as small polarons, while in our tests the electrons' masses of 12 semiconductors were 8% off HSE06's."}, "notes": ["A carrier's mass is the harmonic mean over directions.", "The distance to the next band is the least at one k-point, among the states within 0.1 eV of the edge.", "Coordinates of k are in the reciprocal axes of the conventional cell.", "The remaining notes are on the crystal's structure and ground state.", "The gap in r²SCAN is typically 20 to 30% too narrow, by our tests."], "structure": {"cell": {"a": 11.325, "b": 6.55, "c": 9.562, "beta": 112.83}, "sites": [["Y", "4c", 0.25, 0.25, 0], ["Y", "8f", 0.0856, 0.2438, 0.4993], ["B", "4e", 0, 0.8235, 0.25], ["B", "8f", 0.1197, 0.4626, 0.2468], ["O", "4e", 0, 0.3662, 0.25], ["O", "8f", 0.0482, 0.0667, 0.8915], ["O", "8f", 0.1078, 0.309, 0.748], ["O", "8f", 0.1256, 0.4083, 0.1029], ["O", "8f", 0.2222, 0.4075, 0.388]], "relaxed_in": "r²SCAN", "starting_structure": "a calculated one from the Open Quantum Materials Database"}, "values": {"electron_mass_mₑ": 1.8, "electron_masses_by_direction_mₑ": {"at 16° from the normal to the ab plane": 1.3, "at 16° from a": 1.7, "along b": 3.0}, "electron_density_of_states_mass_mₑ": 2.5, "effective_density_of_conduction_states_at_300_K_per_cm3": 1e+20, "conduction_bottom_at": "zone-boundary point k = (1, 0, 0)", "distance_to_the_next_conduction_band_eV": 0.1, "hole_mass_mₑ": 3.6, "hole_masses_by_direction_mₑ": {"normal to the ab plane": 1.5, "along b": 10, "along a": 23}, "hole_density_of_states_mass_mₑ": 9.5, "effective_density_of_valence_states_at_300_K_per_cm3": 7.4e+20, "valence_top_at": "near k = (0.45, 0.03, 0.15)", "distance_to_the_next_valence_band_eV": 0.0}, "ground_state": {"method": "r²SCAN", "program": "dft", "energy_above_hull_meV_per_atom": 0, "magnetic_order": "none"}, "run_times": {"this_property": ["r²SCAN single point with band energies, 6 runs (30 atoms, 30 k-points): from 13 s (bands at 57 k-points) to 37 s (bands at 320 k-points) on 16 vCPUs (AMD EPYC), summing to 2.8 min.", "r²SCAN single point with band energies (30 atoms, 30 k-points, bands at 1 k-point): 13 s on 4 vCPUs (AMD EPYC).", "BoltzTraP2, band interpolation and Boltzmann transport (30 atoms, 11 bands, 682 irreducible k-points): 33 s on 4 vCPUs (Intel Xeon).", "Together these used 48 vCPU-minutes."]}}